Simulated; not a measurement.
{"formula": "Tl4SmDy3S8", "space_group": "R-3m", "property": "band gap", "method": {"name": "HSE06, without phonons or spin–orbit coupling, but for the values that name the coupling", "program": "our DFT code", "known_error": "In our tests on six semiconductors with 4f electrons in the core, HSE06's gap was narrower than the measured one, mostly an edge of absorption, by 0.35 eV on average and by up to 0.6."}, "notes": ["Whether the gap is direct is left open, since the calculated cell is nearly 4 copies of a smaller one, whose bands it folds together.", "Real 4f levels can lie within the gap, and absorb light below it.", "The remaining notes are on the crystal's structure and ground state.", "Sm and Dy are calculated as trivalent, with their 4f electrons held in the core, so those moments and levels are left out. Their PAW files are pslibrary's, regenerated with an added f projector that was set by agreement with VASP.", "Sm's empty 4f level may really lie below the conduction band, and narrow the gap.", "The ground state's values with spin–orbit coupling are our DFT code's without it, plus the changes that VASP finds in r²SCAN, since our DFT code can't add it with our PAW files that hold 4f electrons in the core."], "caution": "The crystal's structure or ground state is in some doubt; see the notes after the results.", "values": {"band_gap_eV": 2.03, "gap_type": null, "least_direct_gap_eV": null, "band_gap_with_spin_orbit_eV": 1.91}, "structure": {"cell": {"a": 8.017, "c": 22.363}, "sites": [["Tl", "3a", 0, 0, 0], ["Tl", "9e", 0.5, 0, 0], ["Sm", "3b", 0, 0, 0.5], ["Dy", "9d", 0.5, 0, 0.5], ["S", "6c", 0, 0, 0.2331], ["S", "18h", 0.1641, 0.8359, 0.0995]], "relaxed_in": "r²SCAN+rVV10", "starting_structure": "a calculated one from the Alexandria database"}, "ground_state": {"method": "r²SCAN+rVV10", "program": "our DFT code", "energy_above_hull_meV_per_atom": 2, "band_gap_eV": 1.7, "band_gap_with_spin_orbit_eV": 1.58, "magnetic_order_without_4f_moments": "none"}, "notes_on_the_results": {"notes": ["The gap with spin–orbit coupling is HSE06's, less the 0.12 eV that the coupling takes from the gap in VASP's r²SCAN on this structure. That is only an estimate, and may be too wide, since VASP's band edges weren't searched for. The coupling can't be added in our DFT code, since our PAW files with 4f electrons in the core are only scalar-relativistic.", "The remaining notes are on the crystal's structure and ground state.", "The ground state's band edges weren't searched for again with spin–orbit coupling, so its gap with that may be too wide."]}, "run_times": {"this_property": ["Our DFT code, HSE06 single point with band energies (16 atoms, 25 k-points, bands at 1 k-point): 67 s on 16 vCPUs (Intel Xeon)."]}}